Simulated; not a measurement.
{"formula": "CoPtNpO6", "space_group": "P-31c", "property": "Bader charges", "method": {"name": "r²SCAN+U (U = 2.3 eV on Co and 1 eV on Np), with Bader's analysis of the density", "program": "our DFT code", "known_error": "In our tests on over 100 crystals, our DFT code's and VASP's mean charges of an element differed by 0.01 e in the median, and by about 0.3 e at most, in perchlorates, where our DFT code's match a calculation with all the electrons."}, "notes": ["A Bader charge is not an oxidation state: in a salt it's usually smaller, and in an alloy it also counts how the atoms share the space.", "Our own script averages the atoms' charges, and gives any maximum of the density on a bond between two like atoms of a non-metal or metalloid to those atoms.", "The values leave out spin–orbit coupling.", "The remaining notes are on the crystal's structure and ground state.", "The ground state's moments on neptunium are the spins alone, without the orbital moments that spin–orbit coupling brings. The real moments on neptunium, and their order, may be quite different, or they may vanish.", "In our tests on oxides, the gap in r²SCAN with a U missed measured ones by 0.5 eV on average, and was about as often too wide as too narrow.", "r²SCAN+U can choose the wrong magnetic order, or give one to a crystal that really has none."], "structure": {"cell": {"a": 5.203, "c": 9.083}, "sites": [["Co", "2b", 0, 0, 0], ["Pt", "2c", "1/3", "2/3", 0.25], ["Np", "2d", "2/3", "1/3", 0.25], ["O", "12i", 0.0091, 0.3413, 0.128]], "relaxed_in": "r²SCAN+U (U = 2.3 eV on Co and 1 eV on Np)", "starting_structure": "a calculated one from the Alexandria database"}, "values": {"mean_charges_e": {"Co": 1.51, "Pt": 1.59, "Np": 2.78, "O": -0.98}, "mean_basin_volumes_Å3": {"Co": 9.3, "Pt": 12.4, "Np": 13.9, "O": 11.8}}, "ground_state": {"method": "r²SCAN+U", "program": "our DFT code", "energy_above_hull_meV_per_atom": 66, "magnetic_order": "ferromagnetic"}, "run_times": {"this_property": ["Our DFT code, r²SCAN+U single point with Bader charges (18 atoms, 192 k-points, spin-polarised): 19 s on 16 vCPUs (AMD EPYC)."]}}